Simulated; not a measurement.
{"formula": "Sr3Mg2Zn9", "space_group": "Immm", "property": "plasma frequency and Fermi velocity", "method": {"name": "r²SCAN", "program": "The DFT code and BoltzTraP2 26.3.1", "known_error": "In our tests on 28 metals, its plasma frequencies missed the measured ones by 13% in the median and were mostly too high, most of all in the magnets Fe and FeSn, at 1.7 and 2.6 times the measured."}, "notes": ["BoltzTraP2 interpolated the bands from 903 irreducible k-points. The sums over the Fermi surface are at 300 K, without spin–orbit coupling. The plasma frequency is Drude's, unscreened. All electrons are taken to have one mean free path λ, which isn't calculated. Correlations that make electrons heavier are left out."], "structure": {"cell": {"a": 4.598, "b": 9.108, "c": 13.998}, "sites": [["Sr", "2a", 0, 0, 0], ["Sr", "4i", 0, 0, 0.2903], ["Mg", "4h", 0, 0.183, 0.5], ["Zn", "2d", 0.5, 0, 0.5], ["Zn", "8l", 0, 0.2876, 0.135], ["Zn", "8l", 0, 0.3528, 0.3335]], "relaxed_in": "r²SCAN", "starting_structure": "a calculated one from the Alexandria database"}, "values": {"plasma_frequency_eV": 3.61, "rms_fermi_velocity_1e5_m_per_s": 5.18, "resistivity_times_mean_free_path_1e-16_ohm_m2": 21.8, "lowest_plasma_frequency_eV": 3.35, "highest_plasma_frequency_eV": 4.07, "resistivity_times_mean_free_path_along_best_axis_1e-16_ohm_m2": 17.1, "resistivity_times_mean_free_path_along_worst_axis_1e-16_ohm_m2": 25.9}, "ground_state": {"method": "r²SCAN", "program": "dft", "energy_above_hull_meV_per_atom": 8, "magnetic_order": "none"}, "notes_on_the_results": {"notes": ["The plasma frequency is 4.07 eV along a, 3.36 along c and 3.35 along b, with a root mean square of 3.61. On their own k-mesh, these sums have 0.39 states per eV and atom at the Fermi level.", "The resistivity times λ is 17.1 × 10⁻¹⁶ Ω m² along a, 24.6 along c and 25.9 along b, with a harmonic mean of 21.8."]}, "run_times": {"this_property": ["r²SCAN single point with band energies, 7 runs (14 atoms, 144 k-points): from 9 s (bands at 54 k-points) to 41 s (bands at 903 k-points) on 16 vCPUs (AMD EPYC), summing to 3.5 min.", "BoltzTraP2, band interpolation and Boltzmann transport, 4 runs (14 atoms, 9 bands): from 3 s (54 irreducible k-points) to 8 s (903 irreducible k-points) on 4 vCPUs (AMD EPYC), summing to 22 s.", "Together these used 58 vCPU-minutes."]}}